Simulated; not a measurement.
{"film": "amorphous In–Ga–Zn oxide (In:Ga:Zn = 3:1:2)", "defect": "one added H", "method": "Plane-wave PAW DFT in VASP 6.6.1, with the potentials In_d, Ga_d_GW, Zn, O and H, at 450 eV, in a periodic amorphous cell of about 72 metal atoms, made self-consistent at the one k-point (¼, ¼, ¼). Each run begins with a rough one in PBEsol, which in a charged cell gives a BRMIX warning, as it starts from neutral atoms. Every run is a single point at a structure that r²SCAN relaxed in our DFT code, in a cell that a learned potential had quenched. A defect's structure is a minimum from a search about one site. It needn't be the lowest there, nor its charge the stable one. The cell has one defect for about 100 O, and a uniform background cancels any charge. Its O are matched to the perfect film's by the least movement, which also names any vacant site, and a distance from the defect is from the nearest of that site and its H. r²SCAN and LAK are meta-GGAs, and HSE06 is a screened hybrid. A quadrupole coupling, as NMR sees it, is C_Q = eQV_zz/h, where V_zz is the largest principal value in size of the electric field gradient at the nucleus, with the atoms at rest and no spin. η is that tensor's asymmetry, from 0 to 1, and near 1 the sign of C_Q means little. Q is 2.85783 for ²H, −25.58 for ¹⁷O, 772 for ¹¹⁵In, 107 for ⁷¹Ga and 122 for ⁶⁷Zn, in mb (Pyykkö, Mol. Phys. 116, 1328, 2018), the last good to 8%. The cores are frozen, so their polarisation is left out. The atoms described are any H, any hydroxyl's O, the nearest metal to any H on metal and, where electrons are trapped, the nearby metal or pair of metals whose spheres gain most s electrons in r²SCAN. Beside an H, those must also match the metals that hold the electrons in our DFT code. If that leaves no O or no metal, the most changed one is added, which is that within 4 Å whose 1s level the defect moves most, up or down. In, Ga and Zn count as bonded to O within 2.65, 2.35 and 2.5 Å, and to H within 2.45, 2.2 and 2.25, and H to O within 1.3.", "film's_making": "The film is modelled by 7 cubic, periodic and stoichiometric cells of 168 atoms, with no surface and no hydrogen of their own. A learned potential cooled each from a melt, at 10 K/ps from 1,900 to 700 K, at no pressure. 1 more of this film's cells was dropped for beginning to crystallise. r²SCAN relaxed the cells to zero pressure, though a cube keeps a shear stress of about 1 GPa, and aged them: it put a vacancy (neutral, and +2) or a proton at each O, or a hydride beside each metal atom, relaxed, undid that and relaxed again, and kept any form that was over 0.04 eV lower with no O–O or metal–metal bond. A wider search can still find lower ones. A sputtered or ALD film isn't made so, and its structure may differ.", "known_errors": "Against PySCF's r²SCAN with all electrons in 11 small molecules, the gradients at In, Ga and Zn were on average 10 to 12% too small with the usual potentials, and 2 to 4% with semicore ones, which free the next s and p shells. With either they were about 4% too small at O, and 3% too large at H. In four cells of amorphous InGaZnO₄, semicore potentials raised In's by 10%, Ga's by 9% and Zn's by 4%. No value here is corrected for that. In five defects' cells with the usual potentials, a cutoff of 600 eV or four k-points moved an element's in r²SCAN by under 1% on average. No larger cell was tried, and no second code has repeated a film.", "lab_check": "Against seven measured couplings of Zn, Ga and O in crystalline oxides and hydroxides, r²SCAN's median miss was 20%, which misses our bar of 15%, LAK's 20% and HSE06's 18%. r²SCAN's were 20 to 26% too small at three Ga, 43% at the one Zn, and up to 17% too large at three O. With semicore potentials, which we tried afterwards, its median miss was 18%. We found none at In or H, or in a film.", "series": "Quadrupole couplings: added H atoms in amorphous In–Ga–Zn oxide (In:Ga:Zn = 3:1:2)", "cell": {"name": "cell 1, site 154", "atoms_with_no_defect": "In36 Ga12 Zn24 O96", "side_Å": 12.97, "film's_density_g/cm³": 6.19}, "charge": "−1", "hydrogen_is": "H on metal", "atoms_within_4_Å_of_the_defect_or_described_below,_by_their_numbers_in_this_cell,_xyz_in_Å": "H 168: 0.00 0.00 0.00; In 17: -0.30 -1.67 0.05; Ga 47: 1.54 0.95 0.50; O 89: 0.23 2.08 -0.22; O 154: -1.43 -0.81 2.03; O 98: 2.57 -0.58 0.18; O 162: 1.04 0.97 2.33; O 92: 0.75 -1.72 -2.03; Zn 68: -2.45 0.68 1.39; Ga 39: -0.22 2.30 -1.99; O 105: -2.99 0.62 -0.42; Ga 41: 0.05 -0.43 3.16; O 112: -2.06 -2.20 -1.19; O 96: 0.94 -2.13 2.33; O 81: -0.51 0.92 -3.13; O 128: -1.87 2.53 1.71; O 80: 3.02 1.97 -0.15; Zn 58: 2.66 -2.14 1.27; Ga 45: -1.12 3.53 0.28; O 110: -0.55 -3.65 0.55; In 6: 1.17 -0.28 -3.62; O 106: -1.79 3.18 -1.49; Zn 57: -0.94 -2.70 -2.76", "about_this_form": ["This form came from a search for H on metal, which usually isn't the lowest at this charge: in r²SCAN a hydroxyl beside a metal–metal bond is often lower."], "nuclei": [{"nucleus": "²H of atom 168", "is": "an H on metal", "neighbours_(and_how_many_O_each_metal_has)": "In at 1.70 Å (5 O), Ga at 1.88 Å (4 O); nearest O at 2.11 and 2.61 Å", "C_Q_MHz": {"r²SCAN": 0.075, "LAK": 0.079, "HSE06": 0.076}, "η": {"r²SCAN": 0.17, "LAK": 0.16, "HSE06": 0.18}}, {"nucleus": "¹⁷O of atom 89", "is": "the most changed O within 4 Å", "neighbours_(and_how_many_O_each_metal_has)": "Ga at 1.84 Å (4 O), Ga at 1.87 Å (4 O), Ga at 2.04 Å (5 O); H at 2.11 Å", "from_the_defect_Å": 2.11, "in_the_perfect_film": "Ga at 1.85 Å (4 O), Ga at 1.87 Å (4 O), In at 2.22 Å (5 O)", "moved_from_there_Å": 1.26, "in_the_perfect_film_in_r²SCAN": {"C_Q_MHz": 6.12, "η": 0.54}, "C_Q_MHz": {"r²SCAN": 6.13, "LAK": 5.9, "HSE06": 6.32}, "η": {"r²SCAN": 0.3, "LAK": 0.28, "HSE06": 0.33}}, {"nucleus": "¹¹⁵In of atom 17", "is": "the nearest metal to an H on metal", "neighbours": "O at 2.05, 2.22, 2.33, 2.44 and 2.63 Å; H at 1.70 Å; nearest metal Zn at 3.05 Å", "from_the_defect_Å": 1.7, "in_the_perfect_film": "O at 2.14, 2.17, 2.19, 2.22 and 2.24 Å; nearest metal Zn at 3.02 Å", "moved_from_there_Å": 0.55, "in_the_perfect_film_in_r²SCAN": {"C_Q_MHz": 221, "η": 0.18}, "C_Q_MHz": {"r²SCAN": -575, "LAK": -571, "HSE06": -606}, "η": {"r²SCAN": 0.28, "LAK": 0.28, "HSE06": 0.28}}], "other_atoms_within_4_Å": {"columns": "the atom (and its neighbours), its distance from the defect in Å, C_Q in MHz in the perfect film in r²SCAN, the same here in r²SCAN, LAK and HSE06, and η here in r²SCAN", "rows": ["Ga 47 (4 O and 1 H, was 4 O) 1.88 -11.0 21.6 21.6 22.5 0.75", "O 154 (InGaZn2) 2.61 2.91 -2.91 -2.80 -3.01 0.41", "O 98 (InGaZn) 2.64 3.08 3.21 -2.97 3.40 0.97", "O 162 (InGa2) 2.73 6.38 6.34 5.94 6.59 0.39", "O 92 (In3Zn) 2.76 3.50 4.06 3.84 4.27 0.10", "Zn 68 (4 O) 2.90 17.9 21.5 22.0 22.1 0.56", "Ga 39 (4 O) 3.05 10.2 13.4 13.4 13.7 0.46", "O 105 (In2Zn) 3.08 3.38 4.30 3.95 4.53 0.19", "Ga 41 (5 O) 3.19 -18.5 -17.5 -17.7 -18.1 0.43", "O 112 (In3Zn) 3.24 -1.84 -1.69 -1.55 -1.81 0.68", "O 96 (In2GaZn2, was InGaZn2) 3.29 -2.54 -1.68 -1.68 -1.74 0.99", "O 81 (In2Ga) 3.30 5.38 5.64 5.15 5.93 0.59", "O 128 (InGaZn2) 3.58 -3.09 -3.04 -2.93 -3.11 0.14", "O 80 (In2GaZn) 3.61 3.12 3.09 2.95 3.21 0.34", "Zn 58 (4 O) 3.64 14.4 16.9 17.1 17.3 0.71", "Ga 45 (5 O, was 4 O) 3.71 -16.9 -16.5 -16.7 -17.1 0.36", "O 110 (In2Zn2) 3.73 2.29 -1.87 1.82 -1.98 0.96", "In 6 (5 O) 3.81 -137 -135 -134 -142 0.44", "O 106 (InGa2) 3.94 5.40 4.76 4.45 4.91 0.14", "Zn 57 (5 O) 3.97 -15.2 12.7 13.0 13.2 0.74"]}, "run_times": ["r²SCAN ground state, with core levels and field gradients, in VASP, 2 runs (168 to 169 atoms): 529 to 745 s each on 16 vCPUs (AMD EPYC).", "LAK ground state, with core levels and field gradients, in VASP (169 atoms): 613 s on 16 vCPUs (Intel Xeon).", "HSE06 ground state, with core levels and field gradients, in VASP (169 atoms): 2,840 s on 16 vCPUs (Intel Xeon)."]}